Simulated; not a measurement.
{"formula": "SrPt2Al2", "space_group": "I4/mmm", "property": "surface energy and work function", "of": {"face": "(0 0 1)", "termination": "half a plane of Sr, with Pt at 1.42 Å beneath it as cut"}, "method": {"name": "r²SCAN on a slab", "program": "dft", "known_error": "In our r²SCAN tests, work functions were 0.2 eV too low on average and up to 0.7 (37 faces of 16 crystals), and five elements' mean surface energies within 21% of measurement; compounds' are untested."}, "notes": ["The surface stress is rough: in our test on one face of a metal, it went from 0.8 to 1.9 N/m with the mesh and the thickness.", "The cut leaves half of one plane on each side, and a face that ends in a whole plane can have very different values.", "The cut breaks 22.9 Sr–Al (3.52 Å), 22.9 Sr–Pt (3.28 Å) and 5.7 Pt–Pt (2.85 Å) bonds per nm², for the two new faces together.", "The slab is bare and stoichiometric. A learned potential (PET-OMat) chose its cut and starting positions, from which r²SCAN relaxed it. A reconstruction may have been missed, and no other thickness was tried.", "The values leave out spin–orbit coupling."], "values": {"surface_energy_J_per_m2": 1.13, "work_function_eV": 2.23, "tensile_surface_stress_averaged_over_directions_N_per_m": 0.9, "outer_atoms_move_out_from_slab_middle_A": {"Sr": -0.12}}, "structure": {"cell": {"a": 4.183, "c": 11.329}, "sites": [["Sr", "2a", 0, 0, 0], ["Pt", "4e", 0, 0, 0.3743], ["Al", "4d", 0, 0.5, 0.25]], "relaxed_in": "r²SCAN", "starting_structure": "a calculated one from the Open Quantum Materials Database", "slab": {"atoms": 30, "thickness_A": 17.0, "surface_cell": {"a": 5.92, "b": 5.92, "gamma": 90.0}}}, "ground_state": {"method": "r²SCAN", "program": "dft", "energy_above_hull_meV_per_atom": 0, "magnetic_order": "none"}, "notes_on_the_results": {"notes": ["Another cut of this face gives 1.17 J/m², as the mean of its two sides."]}, "run_times": {"this_property": ["The learned potential PET-OMat, first guess at the structure, which DFT may not use (5 atoms): 12 s on 4 vCPUs (AMD EPYC).", "The learned potential PET-OMat, screening and relaxations of candidate slabs, 3 runs (at most 112 atoms): from 33 s (1 face) to 2.5 min (13 faces) on 16 vCPUs (AMD EPYC), summing to 3.7 min.", "r²SCAN relaxation in a fixed cell (30 atoms, 45 k-points, cell with vacuum, 4 steps): 4 s on one H100 GPU.", "r²SCAN single point, 4 runs: from 44 s (5 atoms, 2,028 k-points) to 5.1 min (30 atoms, 91 k-points, cell with vacuum) on 4 vCPUs (Intel Xeon), summing to 7.9 min.", "r²SCAN relaxation in a fixed cell, 4 runs (cell with vacuum): from 22 s (15 atoms, 81 k-points, 4 steps) to 2.5 min (40 atoms, 30 k-points, 6 steps) on 16 vCPUs (Intel Xeon), summing to 5.5 min.", "r²SCAN single point, 2 runs: 64 s (15 atoms, 169 k-points, cell with vacuum) and 82 s (5 atoms, 2,873 k-points) on 4 vCPUs (Intel Xeon).", "r²SCAN single point, 4 runs: from 49 s (10 atoms, 1,071 k-points) to 2.6 min (40 atoms, 63 k-points, cell with vacuum) on 16 vCPUs (Intel Xeon), summing to 5.9 min.", "Together these used 4.7 vCPU-hours and 4 s of an H100.", "These runs were for 5 cuts of its faces together."]}}